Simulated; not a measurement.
{"formula": "Ba2V2F11", "space_group": "P3_2", "property": "magnetic ground state among collinear orders", "method": {"name": "r²SCAN+U (U = 1 eV on V)", "program": "dft", "known_error": "On oxides and halides with a U in our tests, it told rightly whether a magnet has a net moment or is an antiferromagnet in 158 of 184, missed measured ordered moments by 0.3 μB on average, and gave an order to 10 of 11 that really have none. Its competing phases and elements may have used any of our builds. Put on one zero, their energies agreed within 0.13 meV per atom in nine of ten, but about one magnetic run in fifty ended in another state."}, "notes": ["The moments are spins alone, and a site's is that within a sphere whose radius is about 0.4 of its atom's shortest bond.", "A label such as V2 counts that element's sites, in the structure's order.", "In our tests on five chlorides and bromides, the gap in r²SCAN with a U was up to 1.5 eV too narrow. We have tested no fluoride, whose gap may be several eV too narrow."], "caution": "Some of these results are doubtful; see the notes after them.", "structure": {"cell": {"a": 9.236, "c": 10.83}, "sites": [["Ba", "3a", 0.1128, -0.0121, 0], ["Ba", "3a", 0.5147, 0.1721, 0.7573], ["V", "3a", 0.0476, 0.5574, 0.8618], ["V", "3a", 0.3425, 0.0932, 0.3734], ["F", "3a", -0.1461, 0.3625, 0.1603], ["F", "3a", 0.0853, 0.438, 0.7539], ["F", "3a", -0.0339, 0.1671, 0.4428], ["F", "3a", -0.0326, 0.646, -0.0241], ["F", "3a", 0.1177, 0.4661, 0.9909], ["F", "3a", 0.1658, 0.0003, 0.4822], ["F", "3a", 0.2495, 0.4864, 0.5224], ["F", "3a", 0.1896, 0.0424, 0.2418], ["F", "3a", 0.4333, 0.2215, 0.9782], ["F", "3a", 0.3782, 0.3268, 0.4], ["F", "3a", 0.653, 0.48, 0.5746]], "relaxed_in": "r²SCAN+U (U = 1 eV on V)", "starting_structure": "a calculated one from the Materials Project"}, "values": {"magnetic_order": "ferromagnetic", "kind_of_order_is_decided_in_this_method": false, "net_moment_μB_per_formula_unit": 3.0, "magnetisation_T": 0.13, "site_moments_μB": {"V2": 1.45, "V1": 0.8}, "list_of_orders": [{"order": "parallel spins", "energy_meV_per_magnetic_atom": 0}, {"order": "spins opposed in none of the V1–V2 pairs at 3.13 Å, none at 3.70 Å, 2/3 of the V1–V1 pairs at 5.38 Å and 2/3 of the V2–V2 pairs at 6.09 Å", "energy_meV_per_magnetic_atom": 0.0}, {"order": "spins opposed in none of the V1–V2 pairs at 3.13 Å, 2/3 at 3.70 Å, 2/3 of the V1–V1 pairs at 5.38 Å and none of the V2–V2 pairs at 6.09 Å", "energy_meV_per_magnetic_atom": 1.2}, {"order": "spins opposed in all of the V1–V2 pairs at 3.13 Å, none at 3.70 Å, 1/3 of the V1–V1 pairs at 5.38 Å and 1/3 of the V2–V2 pairs at 6.09 Å", "energy_meV_per_magnetic_atom": 6.4}]}, "ground_state": {"method": "r²SCAN+U", "program": "dft", "energy_above_hull_meV_per_atom": 105}, "notes_on_the_results": {"notes": ["By their coarse meshes of k-points, the list's energies can be several meV off.", "The crystal's relaxation moved far from the starting structure.", "The magnetic order is undecided, since the lowest states are too close to rank with confidence. One of them has opposed spins and no net moment, and the values are for another.", "This is the lowest state found from 25 collinear starts. The list's distances and energies, per V, are from rougher runs with fewer k-points, on the structure relaxed from parallel spins. With the full k-points, and relaxed only where that promised a gain, the best other state lies within 0.1 meV per V of it. The list leaves out further states, from +1.2 up.", "The electrons with a U may settle in several states, and this is the lowest that a search found in this cell."]}}